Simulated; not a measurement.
{"formula": "In8Sn3", "space_group": "C2/m", "property": "optical response and colour of a metal", "method": {"name": "r²SCAN", "program": "dft", "known_error": "In our tests on 21 metals, its reflectance near 633 nm missed the measured one by 4 percentage points in the median, but by 19 to 28 in copper, TiN and AuAl₂, and in an earlier test by 38 in VN."}, "notes": ["The spectrum is that of independent particles, without local fields or spin–orbit coupling. The free electrons' damping isn't calculated, but taken as 0.1 eV. The transitions between bands are smeared by 0.1 eV, and their lifetimes, which would smooth peaks and dips, are left out.", "A reflectance is a flat surface's at normal incidence, and the colour is that of its mirror reflection in daylight. They and ε are means over polarisations. The film is free-standing and has that mean ε, and the sunlight is AM1.5G. The sphere is far smaller than the wavelength, and a value for a range is a mean over photon energy.", "The lowest plasmon is taken as the first energy at which ε₁ rises through zero with an ε₂ under 2, or under 5 if that zero is sharp. The strongest peak of energy loss can lie far higher. Over 8 eV ε₁ often grazes zero, so the plasmon can be many eV wide, and another zero could have counted. Its energy hasn't been tested against measurement.", "The remaining notes are on the crystal's structure and ground state.", "r²SCAN puts grey tin, the reference for Sn, about 0.1 eV per atom too far below white tin, the metal (against the real difference in Mehl et al., arXiv:2010.07168). So a metal's formation energy can be about 0.1 eV too high for each Sn atom, as our fit to measured intermetallics also finds, with a wide scatter. That changes its energy above the hull only where elemental Sn is a competing phase."], "caution": "The crystal's structure or ground state is in some doubt; see the notes after the results.", "values": {"unscreened_plasma_energy_of_free_electrons_eV": 8.64, "least_unscreened_plasma_energy_over_polarisations_eV": 8.51, "polarisation_of_plasmon_and_onset": "none, as they are those of the mean ε", "lowest_plasmon_eV": 11.62, "interband_onset_eV": null, "reflectance_percent": {"450 nm": 87, "550 nm": 86, "633 nm": 85, "650 nm": 85}, "permittivity_at_633_nm": {"ε1": -38, "ε2": 24}, "interband_ε2": {"0.5 eV": 112, "0.75 eV": 59, "1 eV": 45, "1.25 eV": 38, "1.5 eV": 38, "2 eV": 22, "3 eV": 6.3, "5 eV": 1.2}, "plasmonic_quality_−ε1/ε2_at_633_nm": 1.6, "colour_CIELAB": {"L*": 94, "a*": 0, "b*": -1, "C*": 1}, "sunlight_absorbed_by_an_opaque_piece_percent": 13, "daylight_through_a_10_nm_film_percent": 12, "width_of_hyperbolic_range_eV": 0.0, "absorption_of_a_small_sphere_in_water_um2_per_um3": {"400 to 700 nm": 4.5, "700 to 1350 nm": 1.5}, "mean_interband_ε2_from_800_to_2500_nm": 52}, "structure": {"cell": {"a": 10.237, "b": 4.458, "c": 13.722, "beta": 110.04}, "sites": [["In", "4i", 0.1802, 0, 0.2735], ["In", "4i", 0.2713, 0, 0.9083], ["In", "4i", 0.3634, 0, 0.5426], ["In", "4i", 0.4544, 0, 0.1808], ["Sn", "2a", 0, 0, 0], ["Sn", "4i", 0.0909, 0, 0.6396]], "relaxed_in": "r²SCAN", "starting_structure": "a calculated one from the Alexandria database"}, "ground_state": {"method": "r²SCAN", "program": "dft", "energy_above_hull_meV_per_atom": 75, "magnetic_order": "none"}, "notes_on_the_results": {"notes": ["The free electrons' plasma energy is 8.64 eV (8.7 along b, 8.7 at 9° from a and 8.5 nearly perpendicular to the ab plane). With the transitions between bands, the lowest plasmon lies at 11.62 eV, where the mean ε₁ rises through zero and ε₂, with the free electrons' part, is 0.13.", "The mean ε₂ of the transitions between bands is already over 1 at 0.3 eV, the lowest energy that is looked at, so no onset is given. A clear window, in which it stays under 1 just above the plasmon, is looked for only where the plasmon lies under 5 eV.", "At 633 nm, depending on the polarisation, the reflectance runs from 82 to 87%, a contrast of 4 points by the unrounded values.", "The absorption of a small sphere of it in water has no strong, clear peak between 0.5 and 5 eV, but rises to 66 μm² per μm³ by 5 eV. The sphere's plasmon needs ε₁ near −3.5 and a small ε₂.", "The remaining notes are on the crystal's structure and ground state.", "The crystal's relaxation moved far from the starting structure."]}, "run_times": {"this_property": ["r²SCAN single point with independent-particle optics (11 atoms, 225 k-points, 157 bands, k·p interpolation between the k-points): 92 s on 16 vCPUs (AMD EPYC)."]}}